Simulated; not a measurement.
{"formula": "Rb2C6O4Br2·2H2O", "space_group": "P2_1/c", "property": "band gap", "method": {"name": "HSE06, without phonons or spin–orbit coupling, but for the values that name the coupling", "program": "dft", "known_error": "In our tests on 150 semiconductors to which it gave 1 to 4 eV, HSE06 missed the measured gap by 0.3 eV on average, and was up to about 1 eV too narrow in ionic ones."}, "notes": ["HSE06's band edges were sought on its k-mesh, at points where the ground state's bands lie at or near their edges, and where its own levels pointed to a narrower gap. So a place that symmetry doesn't fix is usually taken from those bands, and is only rough.", "Coordinates of k are in the reciprocal axes of the conventional cell."], "caution": "The crystal's structure or ground state is in some doubt; see the notes after the results.", "values": {"band_gap_eV": 2.3, "gap_type": "indirect", "valence_top_at": "near k = (0.21, 0.44, −0.54)", "conduction_bottom_at": "Γ", "least_direct_gap_eV": 2.34, "least_direct_gap_at": "zone-boundary point k = (0, 0.5, 0)", "band_gap_with_spin_orbit_eV": 2.3}, "structure": {"cell": {"a": 3.899, "b": 9.417, "c": 15.184, "beta": 100.51}, "sites": [["Rb", "4e", 0.1274, 0.1624, 0.2989], ["H", "4e", 0.4936, 0.0715, 0.7547], ["H", "4e", 0.4042, 0.1436, 0.6615], ["C", "4e", 0.3748, 0.643, 0.4956], ["C", "4e", 0.3737, 0.5667, 0.5744], ["C", "4e", 0.4899, 0.5877, 0.4202], ["O", "4e", 0.2721, 0.6147, 0.6423], ["O", "4e", 0.344, 0.0629, 0.6954], ["O", "4e", 0.4904, 0.6524, 0.3487], ["Br", "4e", 0.2231, 0.6649, 0.9915]], "relaxed_in": "r²SCAN+rVV10", "starting_structure": "a measured one from the Crystallography Open Database"}, "ground_state": {"method": "r²SCAN+rVV10", "program": "dft", "energy_above_hull_meV_per_atom": 250, "band_gap_eV": 1.55, "magnetic_order": "none"}, "notes_on_the_results": {"notes": ["Spin–orbit coupling doesn't change the gap in r²SCAN on this structure, and so is taken not to change HSE06's.", "The remaining notes are on the crystal's structure and ground state.", "Its volume ends 5% smaller than in the measured structure from which it began."]}, "run_times": {"this_property": ["HSE06 single point with band energies (40 atoms, 24 k-points, bands at 5 k-points): 41 s on 32 vCPUs (AMD EPYC).", "r²SCAN single point (40 atoms, 20 k-points): 19 s on 4 vCPUs (AMD EPYC).", "r²SCAN single point (40 atoms, 72 k-points): 15 s on 16 vCPUs (AMD EPYC).", "r²SCAN single point with band energies, 2 runs (40 atoms, 20 k-points): 13 s (bands at 30 k-points) and 18 s (bands at 53 k-points) on 16 vCPUs (AMD EPYC).", "r²SCAN+SOC single point with band energies (40 atoms, 20 k-points, with a search for the band edges over many further k-points): 34 s on 16 vCPUs (AMD EPYC).", "Together these used 44 vCPU-minutes.", "Of these, the runs added for a study of the band edges with spin–orbit coupling (methods run: r²SCAN, r²SCAN+SOC) used 23 vCPU-minutes.", "A calculation may also rest on runs that weren't added for it."]}}